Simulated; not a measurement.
{"material": "amorphous La₀.₅Si₀.₅O₁.₀₇N₀.₄₆ on GaN", "family": "amorphous insulators on GaN and silicon carbide", "design": {"channel": "GaN", "host": "La", "guest": "Si", "share": 0.5, "nitrogen": 0.3}, "what": "one periodic stack of amorphous La₀.₅Si₀.₅O₁.₀₇N₀.₄₆ and GaN(0001), with two interfaces", "formula": "Ga120La22H18N142O53Si22", "method": "Quenched from the melt with the learned potential PET-MAD, and partly relaxed in r²SCAN with the channel's inner planes held. The barriers use this stack's line-up, HSE06 edges for the channel, and dielectric-dependent PBE0 edges for the vibrating glass. The channel is two mirrored halves, whose backs are capped with hydrogen and face each other across a gap.", "check_against_measurements": {"summary": "Barriers for holes were compared with 18 photoemission values from three groups, mostly of simple oxides on GaN. A change of insulator within one group's values was 0.63 eV off, against 1.03 eV for predicting no change, but among the metal oxides alone it was hardly better than predicting no change. Barriers for electrons failed the same check (1.6 eV off, no better than no change), and oxynitrides, the interface's own dipole and the other properties are unchecked.", "properties": {"barrier for holes": {"bar": "missed, with an error in a change of 0.63 eV, where 0.5 was allowed and predicting no change gives 1.03", "least_change_taken_as_resolved": "0.65 eV"}}, "failed": {"barrier for electrons": "an error in a change of 1.63 eV, against a bar of 0.50 and 1.60 for predicting no change"}}, "known_limit": "Against 12 measured cases on GaN and SiC, ten of this method's conduction edges were within about 0.8 eV, as often high as low. MgO's was about 3 eV too low, and that of an oxide of Al and Ti 1.5 eV too high. So a change in the barrier for electrons between insulators was no better than predicting none.", "caveats": ["By our own rule, a cell is partly crystallised if its cations' strongest Bragg peak is over half a perfect crystal's. Glassy ones have 0.15 to 0.4 of it, and some lie between.", "The hybrid's gaps of these glasses can miss those of real films by about 2 eV either way. Silica's is 9.9 eV against a measured 8.9 (Afanas'ev and Stesmans, 2000), and MgO's barriers on GaN are 2.3 eV for holes and 0.1 for electrons, against a measured 1.2 and 2.8 (Supardan and colleagues, 2019)."], "against_photoemission": "This very pair wasn't compared. In the check's La₂O₃ on GaN, the barrier for holes is 0.97 eV below one group's measured value. In the check's SiO₂ on GaN, the barrier for holes is within 0.1 eV of the median of 2 series of measurements (whose values span 1.2 eV). Nitrogen moves the valence edge, and this design may miss by another amount.", "quench_ps": 13.8, "partly_crystallised": false, "strongest_bragg_peak_of_the_cations": 0.247, "barriers_ev": {"electrons": 1.736, "holes": 0.073}, "r2scan_gap_at_one_k_point_ev": 1.618, "largest_force_left_ev_angstrom": 0.284, "structure_from_learned_potential": {"lattice_angstrom": [[9.567, 5.524, 0.0], [-9.567, 5.524, 0.0], [0.0, 0.0, 47.801]], "sites_fractional": [["Ga", 0.0017, 0.4973, 0.5841], ["Ga", 0.1707, 0.8515, 0.586], ["Ga", 0.9974, 0.9937, 0.5864], ["Ga", 0.1654, 0.3298, 0.5871], ["Ga", 0.3382, 0.6647, 0.5882], ["Ga", 0.32, 0.1369, 0.5882], ["Ga", 0.4915, 0.4869, 0.5855], ["Ga", 0.6686, 0.8289, 0.5864], ["Ga", 0.4987, 0.9888, 0.5888], ["Ga", 0.667, 0.3296, 0.588], ["Ga", 0.8442, 0.6626, 0.5876], ["Ga", 0.8338, 0.1642, 0.5867], ["N", 0.1696, 0.672, 0.5768], ["N", 0.3444, 0.9956, 0.5703], ["N", 0.1657, 0.1632, 0.5746], ["N", 0.33, 0.4958, 0.5729], ["N", 0.5023, 0.8255, 0.5728], ["N", 0.492, 0.3178, 0.5757], ["N", 0.6675, 0.6568, 0.5759], ["N", 0.8324, 0.9966, 0.5727], ["N", 0.665, 0.1616, 0.5752], ["N", 0.8334, 0.4935, 0.5724], ["N", 0.9973, 0.8307, 0.572], ["N", 0.0013, 0.3308, 0.5727], ["Ga", 0.1684, 0.6688, 0.5333], ["Ga", 0.3355, 0.0002, 0.5313], ["Ga", 0.1669, 0.1664, 0.533], ["Ga", 0.3326, 0.4999, 0.5323], ["Ga", 0.5002, 0.8331, 0.5326], ["Ga", 0.4988, 0.3299, 0.5334], ["Ga", 0.6673, 0.6659, 0.5333], ["Ga", 0.8331, 0.9996, 0.5323], ["Ga", 0.6655, 0.1653, 0.5335], ["Ga", 0.8327, 0.4991, 0.5321], ["Ga", 0.9995, 0.833, 0.5319], ["Ga", 1.0, 0.3322, 0.532], ["N", 0.0, 0.5, 0.5192], ["N", 0.1667, 0.8333, 0.5192], ["N", 0.0, 0.0, 0.5192], ["N", 0.1667, 0.3333, 0.5192], ["N", 0.3333, 0.6667, 0.5192], ["N", 0.3333, 0.1667, 0.5192], ["N", 0.5, 0.5, 0.5192], ["N", 0.6667, 0.8333, 0.5192], ["N", 0.5, 0.0, 0.5192], ["N", 0.6667, 0.3333, 0.5192], ["N", 0.8333, 0.6667, 0.5192], ["N", 0.8333, 0.1667, 0.5192], ["Ga", 0.0, 0.5, 0.4783], ["Ga", 0.1667, 0.8333, 0.4783], ["Ga", 0.0, 0.0, 0.4783], ["Ga", 0.1667, 0.3333, 0.4783], ["Ga", 0.3333, 0.6667, 0.4783], ["Ga", 0.3333, 0.1667, 0.4783], ["Ga", 0.5, 0.5, 0.4783], ["Ga", 0.6667, 0.8333, 0.4783], ["Ga", 0.5, 0.0, 0.4783], ["Ga", 0.6667, 0.3333, 0.4783], ["Ga", 0.8333, 0.6667, 0.4783], ["Ga", 0.8333, 0.1667, 0.4783], ["N", 0.1667, 0.6667, 0.4649], ["N", 0.3333, 1.0, 0.4649], ["N", 0.1667, 0.1667, 0.4649], ["N", 0.3333, 0.5, 0.4649], ["N", 0.5, 0.8333, 0.4649], ["N", 0.5, 0.3333, 0.4649], ["N", 0.6667, 0.6667, 0.4649], ["N", 0.8333, 1.0, 0.4649], ["N", 0.6667, 0.1667, 0.4649], ["N", 0.8333, 0.5, 0.4649], ["N", 0.0, 0.8333, 0.4649], ["N", 1.0, 0.3333, 0.4649], ["Ga", 0.1667, 0.6667, 0.424], ["Ga", 0.3333, 1.0, 0.424], ["Ga", 0.1667, 0.1667, 0.424], ["Ga", 0.3333, 0.5, 0.424], ["Ga", 0.5, 0.8333, 0.424], ["Ga", 0.5, 0.3333, 0.424], ["Ga", 0.6667, 0.6667, 0.424], ["Ga", 0.8333, 1.0, 0.424], ["Ga", 0.6667, 0.1667, 0.424], ["Ga", 0.8333, 0.5, 0.424], ["Ga", 0.0, 0.8333, 0.424], ["Ga", 1.0, 0.3333, 0.424], ["N", 0.0, 0.5, 0.4106], ["N", 0.1667, 0.8333, 0.4106], ["N", 0.0, 0.0, 0.4106], ["N", 0.1667, 0.3333, 0.4106], ["N", 0.3333, 0.6667, 0.4106], ["N", 0.3333, 0.1667, 0.4106], ["N", 0.5, 0.5, 0.4106], ["N", 0.6667, 0.8333, 0.4106], ["N", 0.5, 0.0, 0.4106], ["N", 0.6667, 0.3333, 0.4106], ["N", 0.8333, 0.6667, 0.4106], ["N", 0.8333, 0.1667, 0.4106], ["Ga", 0.0, 0.5, 0.3696], ["Ga", 0.1667, 0.8333, 0.3696], ["Ga", 0.0, 0.0, 0.3696], ["Ga", 0.1667, 0.3333, 0.3696], ["Ga", 0.3333, 0.6667, 0.3696], ["Ga", 0.3333, 0.1667, 0.3696], ["Ga", 0.5, 0.5, 0.3696], ["Ga", 0.6667, 0.8333, 0.3696], ["Ga", 0.5, 0.0, 0.3696], ["Ga", 0.6667, 0.3333, 0.3696], ["Ga", 0.8333, 0.6667, 0.3696], ["Ga", 0.8333, 0.1667, 0.3696], ["N", 0.1667, 0.6667, 0.3562], ["N", 0.3333, 1.0, 0.3562], ["N", 0.1667, 0.1667, 0.3562], ["N", 0.3333, 0.5, 0.3562], ["N", 0.5, 0.8333, 0.3562], ["N", 0.5, 0.3333, 0.3562], ["N", 0.6667, 0.6667, 0.3562], ["N", 0.8333, 1.0, 0.3562], ["N", 0.6667, 0.1667, 0.3562], ["N", 0.8333, 0.5, 0.3562], ["N", 0.0, 0.8333, 0.3562], ["N", 1.0, 0.3333, 0.3562], ["H", 0.3333, 1.0, 0.3349], ["H", 0.1667, 0.1667, 0.3349], ["H", 0.3333, 0.5, 0.3349], ["H", 0.5, 0.8333, 0.3349], ["H", 0.6667, 0.6667, 0.3349], ["H", 0.6667, 0.1667, 0.3349], ["H", 0.8333, 0.5, 0.3349], ["H", 0.0, 0.8333, 0.3349], ["H", 1.0, 0.3333, 0.3349], ["Ga", 0.0001, 0.5083, 0.9975], ["Ga", 0.1638, 0.8364, 0.9998], ["Ga", 0.9981, 0.0043, 0.9997], ["Ga", 0.1659, 0.3372, 0.0034], ["Ga", 0.3266, 0.6636, 0.0006], ["Ga", 0.3312, 0.1715, 0.0034], ["Ga", 0.5009, 0.5058, 0.0], ["Ga", 0.6637, 0.8368, 0.9992], ["Ga", 0.4983, 0.0012, 0.011], ["Ga", 0.6655, 0.3335, 0.0001], ["Ga", 0.8314, 0.6702, 0.9994], ["Ga", 0.839, 0.171, 0.9929], ["N", 0.1659, 0.672, 0.0137], ["N", 0.33, 0.002, 0.0139], ["N", 0.1632, 0.1687, 0.0152], ["N", 0.3331, 0.5023, 0.015], ["N", 0.4938, 0.8304, 0.0144], ["N", 0.5003, 0.3371, 0.0139], ["N", 0.6675, 0.6724, 0.0131], ["N", 0.8314, 0.0048, 0.0119], ["N", 0.6699, 0.1671, 0.0132], ["N", 0.8302, 0.5019, 0.013], ["N", 0.9986, 0.8382, 0.0133], ["N", 0.9966, 0.3377, 0.0115], ["Ga", 0.1661, 0.6666, 0.0541], ["Ga", 0.3298, 0.9994, 0.0559], ["Ga", 0.1651, 0.1664, 0.0554], ["Ga", 0.3338, 0.5001, 0.0551], ["Ga", 0.4994, 0.8296, 0.0556], ["Ga", 0.5011, 0.3349, 0.0546], ["Ga", 0.6675, 0.6674, 0.054], ["Ga", 0.8333, 0.0016, 0.0531], ["Ga", 0.6717, 0.1704, 0.0548], ["Ga", 0.8338, 0.5011, 0.0538], ["Ga", 0.9991, 0.8339, 0.0541], ["Ga", 0.9982, 0.3338, 0.0533], ["N", 0.0, 0.5, 0.0677], ["N", 0.1667, 0.8333, 0.0677], ["N", 0.0, 0.0, 0.0677], ["N", 0.1667, 0.3333, 0.0677], ["N", 0.3333, 0.6667, 0.0677], ["N", 0.3333, 0.1667, 0.0677], ["N", 0.5, 0.5, 0.0677], ["N", 0.6667, 0.8333, 0.0677], ["N", 0.5, 0.0, 0.0677], ["N", 0.6667, 0.3333, 0.0677], ["N", 0.8333, 0.6667, 0.0677], ["N", 0.8333, 0.1667, 0.0677], ["Ga", 0.0, 0.5, 0.1087], ["Ga", 0.1667, 0.8333, 0.1087], ["Ga", 0.0, 0.0, 0.1087], ["Ga", 0.1667, 0.3333, 0.1087], ["Ga", 0.3333, 0.6667, 0.1087], ["Ga", 0.3333, 0.1667, 0.1087], ["Ga", 0.5, 0.5, 0.1087], ["Ga", 0.6667, 0.8333, 0.1087], ["Ga", 0.5, 0.0, 0.1087], ["Ga", 0.6667, 0.3333, 0.1087], ["Ga", 0.8333, 0.6667, 0.1087], ["Ga", 0.8333, 0.1667, 0.1087], ["N", 0.1667, 0.6667, 0.1221], ["N", 0.3333, 1.0, 0.1221], ["N", 0.1667, 0.1667, 0.1221], ["N", 0.3333, 0.5, 0.1221], ["N", 0.5, 0.8333, 0.1221], ["N", 0.5, 0.3333, 0.1221], ["N", 0.6667, 0.6667, 0.1221], ["N", 0.8333, 1.0, 0.1221], ["N", 0.6667, 0.1667, 0.1221], ["N", 0.8333, 0.5, 0.1221], ["N", 0.0, 0.8333, 0.1221], ["N", 1.0, 0.3333, 0.1221], ["Ga", 0.1667, 0.6667, 0.163], ["Ga", 0.3333, 1.0, 0.163], ["Ga", 0.1667, 0.1667, 0.163], ["Ga", 0.3333, 0.5, 0.163], ["Ga", 0.5, 0.8333, 0.163], ["Ga", 0.5, 0.3333, 0.163], ["Ga", 0.6667, 0.6667, 0.163], ["Ga", 0.8333, 1.0, 0.163], ["Ga", 0.6667, 0.1667, 0.163], ["Ga", 0.8333, 0.5, 0.163], ["Ga", 0.0, 0.8333, 0.163], ["Ga", 1.0, 0.3333, 0.163], ["N", 0.0, 0.5, 0.1764], ["N", 0.1667, 0.8333, 0.1764], ["N", 0.0, 0.0, 0.1764], ["N", 0.1667, 0.3333, 0.1764], ["N", 0.3333, 0.6667, 0.1764], ["N", 0.3333, 0.1667, 0.1764], ["N", 0.5, 0.5, 0.1764], ["N", 0.6667, 0.8333, 0.1764], ["N", 0.5, 0.0, 0.1764], ["N", 0.6667, 0.3333, 0.1764], ["N", 0.8333, 0.6667, 0.1764], ["N", 0.8333, 0.1667, 0.1764], ["Ga", 0.0, 0.5, 0.2173], ["Ga", 0.1667, 0.8333, 0.2173], ["Ga", 0.0, 0.0, 0.2173], ["Ga", 0.1667, 0.3333, 0.2173], ["Ga", 0.3333, 0.6667, 0.2173], ["Ga", 0.3333, 0.1667, 0.2173], ["Ga", 0.5, 0.5, 0.2173], ["Ga", 0.6667, 0.8333, 0.2173], ["Ga", 0.5, 0.0, 0.2173], ["Ga", 0.6667, 0.3333, 0.2173], ["Ga", 0.8333, 0.6667, 0.2173], ["Ga", 0.8333, 0.1667, 0.2173], ["N", 0.1667, 0.6667, 0.2307], ["N", 0.3333, 1.0, 0.2307], ["N", 0.1667, 0.1667, 0.2307], ["N", 0.3333, 0.5, 0.2307], ["N", 0.5, 0.8333, 0.2307], ["N", 0.5, 0.3333, 0.2307], ["N", 0.6667, 0.6667, 0.2307], ["N", 0.8333, 1.0, 0.2307], ["N", 0.6667, 0.1667, 0.2307], ["N", 0.8333, 0.5, 0.2307], ["N", 0.0, 0.8333, 0.2307], ["N", 1.0, 0.3333, 0.2307], ["H", 0.3333, 1.0, 0.2521], ["H", 0.1667, 0.1667, 0.2521], ["H", 0.3333, 0.5, 0.2521], ["H", 0.5, 0.8333, 0.2521], ["H", 0.6667, 0.6667, 0.2521], ["H", 0.6667, 0.1667, 0.2521], ["H", 0.8333, 0.5, 0.2521], ["H", 0.0, 0.8333, 0.2521], ["H", 1.0, 0.3333, 0.2521], ["O", 0.9574, 0.9823, 0.6252], ["N", 0.1647, 0.353, 0.6283], ["Si", 0.6122, 0.3066, 0.8795], ["La", 0.9054, 0.3603, 0.8509], ["O", 0.417, 0.7912, 0.7413], ["Si", 0.0845, 0.0332, 0.8553], ["N", 0.8241, 0.1753, 0.9534], ["N", 0.2047, 0.19, 0.9165], ["La", 0.5867, 0.0271, 0.9452], ["O", 0.1902, 0.7698, 0.715], ["O", 0.692, 0.7063, 0.8765], ["N", 0.7834, 0.4359, 0.879], ["La", 0.2135, 0.9671, 0.9066], ["O", 0.3029, 0.1622, 0.9649], ["La", 0.2536, 0.8324, 0.6482], ["O", 0.2473, 0.3697, 0.7223], ["La", 0.2225, 0.2898, 0.7658], ["O", 0.1443, 0.8415, 0.9611], ["Si", 0.3322, 0.4975, 0.9502], ["O", 0.7016, 0.3749, 0.6261], ["Si", 0.4322, 0.1412, 0.6924], ["O", 0.168, 0.785, 0.8672], ["N", 0.3441, 0.5119, 0.9154], ["O", 0.9781, 0.4553, 0.6257], ["O", 0.8532, 0.5031, 0.6713], ["N", 0.4876, 0.5145, 0.9612], ["O", 0.9991, 0.347, 0.8972], ["La", 0.8452, 0.039, 0.8228], ["N", 0.6761, 0.8482, 0.6277], ["O", 0.6261, 0.8466, 0.9624], ["N", 0.4332, 0.4921, 0.781], ["N", 0.3653, 0.6532, 0.6289], ["Si", 0.3705, 0.397, 0.7012], ["O", 0.669, 0.5286, 0.8054], ["Si", 0.8771, 0.9205, 0.6953], ["La", 0.552, 0.9819, 0.871], ["La", 0.605, 0.719, 0.9235], ["O", 0.0329, 0.9452, 0.6911], ["O", 0.3064, 0.6216, 0.9625], ["O", 0.8211, 0.4432, 0.7283], ["La", 0.9465, 0.6681, 0.7113], ["O", 0.5965, 0.2048, 0.9076], ["Si", 0.5663, 0.7028, 0.8577], ["N", 0.4659, 0.9326, 0.6268], ["O", 0.5334, 0.9827, 0.7985], ["O", 0.36, 0.2476, 0.6922], ["La", 0.5639, 0.748, 0.7142], ["La", 0.9223, 0.1146, 0.9062], ["O", 0.8555, 0.6927, 0.9604], ["La", 0.8962, 0.6853, 0.872], ["Si", 0.9993, 0.3198, 0.6398], ["Si", 0.4998, 0.4723, 0.812], ["O", 0.7718, 0.7512, 0.6881], ["N", 0.8125, 0.9426, 0.7251], ["La", 0.2916, 0.3559, 0.8754], ["La", 0.4881, 0.3297, 0.9356], ["O", 0.7398, 0.8639, 0.7809], ["N", 0.2574, 0.1043, 0.8612], ["La", 0.8517, 0.3764, 0.9295], ["Si", 0.3261, 0.868, 0.7338], ["O", 0.1503, 0.5521, 0.8535], ["La", 0.7961, 0.2732, 0.701], ["Si", 0.358, 0.9277, 0.7993], ["O", 0.0147, 0.7126, 0.9158], ["Si", 0.8558, 0.4945, 0.6374], ["Si", 0.002, 0.6981, 0.9501], ["La", 0.8852, 0.7342, 0.7958], ["N", 0.4201, 0.0418, 0.7209], ["O", 0.3814, 0.895, 0.9117], ["O", 0.8507, 0.0128, 0.671], ["Si", 0.1577, 0.6919, 0.8391], ["N", 0.2122, 0.9819, 0.6183], ["O", 0.4055, 0.3069, 0.8231], ["O", 0.5264, 0.507, 0.7128], ["N", 0.546, 0.1937, 0.8524], ["Si", 0.8289, 0.003, 0.637], ["O", 0.8414, 0.6726, 0.7528], ["La", 0.4762, 0.7233, 0.7957], ["O", 0.6294, 0.843, 0.8374], ["O", 0.198, 0.3373, 0.9631], ["O", 0.5924, 0.2422, 0.6854], ["O", 0.4671, 0.7291, 0.8795], ["O", 0.324, 0.0319, 0.6701], ["O", 0.4548, 0.4657, 0.6249], ["O", 0.5101, 0.372, 0.8874], ["O", 0.675, 0.9553, 0.91], ["O", 0.9729, 0.0985, 0.7734], ["O", 0.9947, 0.6373, 0.8278], ["O", 0.0555, 0.1657, 0.8527], ["Si", 0.1743, 0.1795, 0.9504], ["O", 0.3563, 0.4738, 0.6723], ["La", 0.2351, 0.6484, 0.9031], ["Si", 0.3283, 0.4878, 0.6388], ["N", 0.8644, 0.166, 0.6262], ["O", 0.7851, 0.2093, 0.8063], ["O", 0.5083, 0.807, 0.6734], ["O", 0.7919, 0.1211, 0.8636], ["N", 0.3096, 0.938, 0.7659], ["Si", 0.8232, 0.9966, 0.7581], ["La", 0.6798, 0.6128, 0.6494], ["La", 0.1643, 0.1013, 0.6544], ["O", 0.0031, 0.9427, 0.8839], ["O", 0.9877, 0.3309, 0.6727], ["O", 0.9913, 0.9221, 0.8302], ["O", 0.0253, 0.0561, 0.9617], ["N", 0.2897, 0.7723, 0.8154], ["N", 0.582, 0.2092, 0.7684], ["La", 0.6286, 0.441, 0.7539], ["O", 0.3399, 0.0486, 0.814], ["N", 0.0036, 0.5525, 0.9597], ["Si", 0.5121, 0.8179, 0.6392], ["O", 0.3643, 0.2178, 0.7521], ["Si", 0.4221, 0.1091, 0.7537], ["Si", 0.3946, 0.1653, 0.8385], ["Si", 0.6628, 0.1323, 0.7831], ["N", 0.8826, 0.6528, 0.6262], ["N", 0.4734, 0.5656, 0.837], ["O", 0.7301, 0.0785, 0.7583], ["O", 0.6417, 0.3, 0.9625]]}, "structure_after_r2scan": {"lattice_angstrom": [[9.567, 5.524, 0.0], [-9.567, 5.524, 0.0], [0.0, 0.0, 47.801]], "sites_fractional": [["Ga", 0.0014, 0.4965, 0.584], ["Ga", 0.1699, 0.8497, 0.587], ["Ga", 0.9971, 0.9927, 0.5857], ["Ga", 0.1652, 0.3295, 0.5871], ["Ga", 0.3386, 0.6649, 0.5882], ["Ga", 0.3203, 0.136, 0.5887], ["Ga", 0.4923, 0.4873, 0.5859], ["Ga", 0.6685, 0.8284, 0.5865], ["Ga", 0.4986, 0.9884, 0.5888], ["Ga", 0.6676, 0.3285, 0.5881], ["Ga", 0.8396, 0.6615, 0.5881], ["Ga", 0.8338, 0.1631, 0.5866], ["N", 0.1693, 0.671, 0.5766], ["N", 0.343, 0.9941, 0.5705], ["N", 0.1662, 0.1628, 0.5745], ["N", 0.3302, 0.4951, 0.573], ["N", 0.5023, 0.8254, 0.5727], ["N", 0.4931, 0.3184, 0.5759], ["N", 0.6657, 0.6566, 0.5752], ["N", 0.832, 0.996, 0.5724], ["N", 0.6654, 0.1612, 0.5749], ["N", 0.8334, 0.4933, 0.5725], ["N", 0.9965, 0.8286, 0.5723], ["N", 0.0013, 0.3304, 0.5726], ["Ga", 0.1684, 0.669, 0.5336], ["Ga", 0.3354, 0.0, 0.5316], ["Ga", 0.1672, 0.1665, 0.5331], ["Ga", 0.3328, 0.4998, 0.5325], ["Ga", 0.5003, 0.8331, 0.5327], ["Ga", 0.4988, 0.3299, 0.5338], ["Ga", 0.667, 0.6658, 0.5334], ["Ga", 0.8328, 0.9995, 0.5323], ["Ga", 0.6655, 0.1653, 0.5336], ["Ga", 0.8326, 0.4993, 0.5323], ["Ga", 0.9993, 0.8325, 0.5322], ["Ga", 0.0001, 0.3322, 0.5321], ["N", 0.0, 0.5, 0.5192], ["N", 0.1667, 0.8333, 0.5192], ["N", 0.0, 0.0, 0.5192], ["N", 0.1667, 0.3333, 0.5192], ["N", 0.3333, 0.6667, 0.5192], ["N", 0.3333, 0.1667, 0.5192], ["N", 0.5, 0.5, 0.5192], ["N", 0.6667, 0.8333, 0.5192], ["N", 0.5, 0.0, 0.5192], ["N", 0.6667, 0.3333, 0.5192], ["N", 0.8333, 0.6667, 0.5192], ["N", 0.8333, 0.1667, 0.5192], ["Ga", 0.0, 0.5, 0.4783], ["Ga", 0.1667, 0.8333, 0.4783], ["Ga", 0.0, 0.0, 0.4783], ["Ga", 0.1667, 0.3333, 0.4783], ["Ga", 0.3333, 0.6667, 0.4783], ["Ga", 0.3333, 0.1667, 0.4783], ["Ga", 0.5, 0.5, 0.4783], ["Ga", 0.6667, 0.8333, 0.4783], ["Ga", 0.5, 0.0, 0.4783], ["Ga", 0.6667, 0.3333, 0.4783], ["Ga", 0.8333, 0.6667, 0.4783], ["Ga", 0.8333, 0.1667, 0.4783], ["N", 0.1667, 0.6667, 0.4649], ["N", 0.3333, 1.0, 0.4649], ["N", 0.1667, 0.1667, 0.4649], ["N", 0.3333, 0.5, 0.4649], ["N", 0.5, 0.8333, 0.4649], ["N", 0.5, 0.3333, 0.4649], ["N", 0.6667, 0.6667, 0.4649], ["N", 0.8333, 1.0, 0.4649], ["N", 0.6667, 0.1667, 0.4649], ["N", 0.8333, 0.5, 0.4649], ["N", 0.0, 0.8333, 0.4649], ["N", 1.0, 0.3333, 0.4649], ["Ga", 0.1667, 0.6667, 0.424], ["Ga", 0.3333, 1.0, 0.424], ["Ga", 0.1667, 0.1667, 0.424], ["Ga", 0.3333, 0.5, 0.424], ["Ga", 0.5, 0.8333, 0.424], ["Ga", 0.5, 0.3333, 0.424], ["Ga", 0.6667, 0.6667, 0.424], ["Ga", 0.8333, 1.0, 0.424], ["Ga", 0.6667, 0.1667, 0.424], ["Ga", 0.8333, 0.5, 0.424], ["Ga", 0.0, 0.8333, 0.424], ["Ga", 1.0, 0.3333, 0.424], ["N", 0.0, 0.5, 0.4106], ["N", 0.1667, 0.8333, 0.4106], ["N", 0.0, 0.0, 0.4106], ["N", 0.1667, 0.3333, 0.4106], ["N", 0.3333, 0.6667, 0.4106], ["N", 0.3333, 0.1667, 0.4106], ["N", 0.5, 0.5, 0.4106], ["N", 0.6667, 0.8333, 0.4106], ["N", 0.5, 0.0, 0.4106], ["N", 0.6667, 0.3333, 0.4106], ["N", 0.8333, 0.6667, 0.4106], ["N", 0.8333, 0.1667, 0.4106], ["Ga", 0.0, 0.5, 0.3696], ["Ga", 0.1667, 0.8333, 0.3696], ["Ga", 0.0, 0.0, 0.3696], ["Ga", 0.1667, 0.3333, 0.3696], ["Ga", 0.3333, 0.6667, 0.3696], ["Ga", 0.3333, 0.1667, 0.3696], ["Ga", 0.5, 0.5, 0.3696], ["Ga", 0.6667, 0.8333, 0.3696], ["Ga", 0.5, 0.0, 0.3696], ["Ga", 0.6667, 0.3333, 0.3696], ["Ga", 0.8333, 0.6667, 0.3696], ["Ga", 0.8333, 0.1667, 0.3696], ["N", 0.1667, 0.6667, 0.3562], ["N", 0.3333, 1.0, 0.3562], ["N", 0.1667, 0.1667, 0.3562], ["N", 0.3333, 0.5, 0.3562], ["N", 0.5, 0.8333, 0.3562], ["N", 0.5, 0.3333, 0.3562], ["N", 0.6667, 0.6667, 0.3562], ["N", 0.8333, 1.0, 0.3562], ["N", 0.6667, 0.1667, 0.3562], ["N", 0.8333, 0.5, 0.3562], ["N", 0.0, 0.8333, 0.3562], ["N", 1.0, 0.3333, 0.3562], ["H", 0.3333, 1.0, 0.3349], ["H", 0.1667, 0.1667, 0.3349], ["H", 0.3333, 0.5, 0.3349], ["H", 0.5, 0.8333, 0.3349], ["H", 0.6667, 0.6667, 0.3349], ["H", 0.6667, 0.1667, 0.3349], ["H", 0.8333, 0.5, 0.3349], ["H", 0.0, 0.8333, 0.3349], ["H", 1.0, 0.3333, 0.3349], ["Ga", 0.0022, 0.5119, 0.997], ["Ga", 0.1658, 0.8388, 0.9997], ["Ga", 0.0012, 0.0073, 0.9992], ["Ga", 0.1691, 0.3401, 0.0029], ["Ga", 0.3281, 0.6653, 0.0004], ["Ga", 0.3339, 0.1741, 0.0029], ["Ga", 0.5035, 0.5093, 0.9996], ["Ga", 0.6661, 0.8402, 0.9989], ["Ga", 0.5005, 0.0028, 0.0107], ["Ga", 0.6675, 0.3361, 0.9996], ["Ga", 0.8341, 0.6733, 0.9988], ["Ga", 0.8436, 0.1757, 0.9923], ["N", 0.1682, 0.6748, 0.0137], ["N", 0.3323, 0.0045, 0.0138], ["N", 0.1661, 0.1714, 0.0149], ["N", 0.3354, 0.5047, 0.015], ["N", 0.4954, 0.832, 0.0143], ["N", 0.5024, 0.3397, 0.0137], ["N", 0.6705, 0.6759, 0.0129], ["N", 0.8347, 0.0079, 0.0116], ["N", 0.6717, 0.1693, 0.0128], ["N", 0.8318, 0.5046, 0.0129], ["N", 0.0008, 0.8409, 0.0132], ["N", 0.0005, 0.3415, 0.0114], ["Ga", 0.1662, 0.6669, 0.054], ["Ga", 0.3299, 0.9996, 0.0556], ["Ga", 0.1653, 0.1668, 0.055], ["Ga", 0.3339, 0.5003, 0.0549], ["Ga", 0.4994, 0.8296, 0.0554], ["Ga", 0.5014, 0.3354, 0.0542], ["Ga", 0.668, 0.6679, 0.0537], ["Ga", 0.8339, 0.0021, 0.0528], ["Ga", 0.6721, 0.1709, 0.0544], ["Ga", 0.8339, 0.5015, 0.0535], ["Ga", 0.9991, 0.8342, 0.0538], ["Ga", 0.9987, 0.3344, 0.0529], ["N", 0.0, 0.5, 0.0677], ["N", 0.1667, 0.8333, 0.0677], ["N", 0.0, 0.0, 0.0677], ["N", 0.1667, 0.3333, 0.0677], ["N", 0.3333, 0.6667, 0.0677], ["N", 0.3333, 0.1667, 0.0677], ["N", 0.5, 0.5, 0.0677], ["N", 0.6667, 0.8333, 0.0677], ["N", 0.5, 0.0, 0.0677], ["N", 0.6667, 0.3333, 0.0677], ["N", 0.8333, 0.6667, 0.0677], ["N", 0.8333, 0.1667, 0.0677], ["Ga", 0.0, 0.5, 0.1087], ["Ga", 0.1667, 0.8333, 0.1087], ["Ga", 0.0, 0.0, 0.1087], ["Ga", 0.1667, 0.3333, 0.1087], ["Ga", 0.3333, 0.6667, 0.1087], ["Ga", 0.3333, 0.1667, 0.1087], ["Ga", 0.5, 0.5, 0.1087], ["Ga", 0.6667, 0.8333, 0.1087], ["Ga", 0.5, 0.0, 0.1087], ["Ga", 0.6667, 0.3333, 0.1087], ["Ga", 0.8333, 0.6667, 0.1087], ["Ga", 0.8333, 0.1667, 0.1087], ["N", 0.1667, 0.6667, 0.1221], ["N", 0.3333, 1.0, 0.1221], ["N", 0.1667, 0.1667, 0.1221], ["N", 0.3333, 0.5, 0.1221], ["N", 0.5, 0.8333, 0.1221], ["N", 0.5, 0.3333, 0.1221], ["N", 0.6667, 0.6667, 0.1221], ["N", 0.8333, 1.0, 0.1221], ["N", 0.6667, 0.1667, 0.1221], ["N", 0.8333, 0.5, 0.1221], ["N", 0.0, 0.8333, 0.1221], ["N", 1.0, 0.3333, 0.1221], ["Ga", 0.1667, 0.6667, 0.163], ["Ga", 0.3333, 1.0, 0.163], ["Ga", 0.1667, 0.1667, 0.163], ["Ga", 0.3333, 0.5, 0.163], ["Ga", 0.5, 0.8333, 0.163], ["Ga", 0.5, 0.3333, 0.163], ["Ga", 0.6667, 0.6667, 0.163], ["Ga", 0.8333, 1.0, 0.163], ["Ga", 0.6667, 0.1667, 0.163], ["Ga", 0.8333, 0.5, 0.163], ["Ga", 0.0, 0.8333, 0.163], ["Ga", 1.0, 0.3333, 0.163], ["N", 0.0, 0.5, 0.1764], ["N", 0.1667, 0.8333, 0.1764], ["N", 0.0, 0.0, 0.1764], ["N", 0.1667, 0.3333, 0.1764], ["N", 0.3333, 0.6667, 0.1764], ["N", 0.3333, 0.1667, 0.1764], ["N", 0.5, 0.5, 0.1764], ["N", 0.6667, 0.8333, 0.1764], ["N", 0.5, 0.0, 0.1764], ["N", 0.6667, 0.3333, 0.1764], ["N", 0.8333, 0.6667, 0.1764], ["N", 0.8333, 0.1667, 0.1764], ["Ga", 0.0, 0.5, 0.2173], ["Ga", 0.1667, 0.8333, 0.2173], ["Ga", 0.0, 0.0, 0.2173], ["Ga", 0.1667, 0.3333, 0.2173], ["Ga", 0.3333, 0.6667, 0.2173], ["Ga", 0.3333, 0.1667, 0.2173], ["Ga", 0.5, 0.5, 0.2173], ["Ga", 0.6667, 0.8333, 0.2173], ["Ga", 0.5, 0.0, 0.2173], ["Ga", 0.6667, 0.3333, 0.2173], ["Ga", 0.8333, 0.6667, 0.2173], ["Ga", 0.8333, 0.1667, 0.2173], ["N", 0.1667, 0.6667, 0.2307], ["N", 0.3333, 1.0, 0.2307], ["N", 0.1667, 0.1667, 0.2307], ["N", 0.3333, 0.5, 0.2307], ["N", 0.5, 0.8333, 0.2307], ["N", 0.5, 0.3333, 0.2307], ["N", 0.6667, 0.6667, 0.2307], ["N", 0.8333, 1.0, 0.2307], ["N", 0.6667, 0.1667, 0.2307], ["N", 0.8333, 0.5, 0.2307], ["N", 0.0, 0.8333, 0.2307], ["N", 1.0, 0.3333, 0.2307], ["H", 0.3333, 1.0, 0.2521], ["H", 0.1667, 0.1667, 0.2521], ["H", 0.3333, 0.5, 0.2521], ["H", 0.5, 0.8333, 0.2521], ["H", 0.6667, 0.6667, 0.2521], ["H", 0.6667, 0.1667, 0.2521], ["H", 0.8333, 0.5, 0.2521], ["H", 0.0, 0.8333, 0.2521], ["H", 1.0, 0.3333, 0.2521], ["O", 0.9595, 0.9832, 0.6239], ["N", 0.1642, 0.3534, 0.6283], ["Si", 0.6228, 0.3191, 0.8785], ["La", 0.9142, 0.3743, 0.8498], ["O", 0.4278, 0.8077, 0.7402], ["Si", 0.097, 0.0473, 0.8543], ["N", 0.8351, 0.1884, 0.953], ["N", 0.2113, 0.1981, 0.916], ["La", 0.5963, 0.0406, 0.9444], ["O", 0.2089, 0.791, 0.712], ["O", 0.7019, 0.7185, 0.8764], ["N", 0.7938, 0.4501, 0.8786], ["La", 0.2232, 0.9768, 0.9058], ["O", 0.3096, 0.1675, 0.9643], ["La", 0.2698, 0.8465, 0.6513], ["O", 0.2561, 0.3924, 0.724], ["La", 0.2343, 0.3011, 0.7669], ["O", 0.1481, 0.8478, 0.9612], ["Si", 0.3371, 0.5035, 0.9497], ["O", 0.7039, 0.3658, 0.6264], ["Si", 0.436, 0.1638, 0.692], ["O", 0.18, 0.7965, 0.8665], ["N", 0.3518, 0.5215, 0.915], ["O", 0.979, 0.4554, 0.6254], ["O", 0.8575, 0.5061, 0.6709], ["N", 0.492, 0.5207, 0.9609], ["O", 0.0147, 0.367, 0.8963], ["La", 0.8562, 0.0519, 0.8219], ["N", 0.678, 0.85, 0.6273], ["O", 0.629, 0.8557, 0.9625], ["N", 0.4461, 0.5083, 0.7806], ["N", 0.3685, 0.6551, 0.6284], ["Si", 0.3691, 0.408, 0.7015], ["O", 0.6808, 0.5416, 0.8047], ["Si", 0.883, 0.9214, 0.6952], ["La", 0.5628, 0.9956, 0.8704], ["La", 0.6082, 0.73, 0.923], ["O", 0.0391, 0.9451, 0.6915], ["O", 0.3058, 0.6224, 0.9627], ["O", 0.8327, 0.4531, 0.7278], ["La", 0.9617, 0.6776, 0.7108], ["O", 0.6057, 0.2162, 0.9066], ["Si", 0.5772, 0.7162, 0.8573], ["N", 0.4708, 0.9353, 0.6266], ["O", 0.5449, 0.9977, 0.7973], ["O", 0.3481, 0.2544, 0.6927], ["La", 0.5704, 0.7577, 0.7144], ["La", 0.9348, 0.1295, 0.905], ["O", 0.8605, 0.7013, 0.96], ["La", 0.9059, 0.6987, 0.8712], ["Si", 0.9979, 0.3186, 0.6399], ["Si", 0.5127, 0.4871, 0.8115], ["O", 0.7775, 0.7524, 0.6884], ["N", 0.8185, 0.9499, 0.7242], ["La", 0.3021, 0.3682, 0.8738], ["La", 0.4941, 0.339, 0.9346], ["O", 0.7475, 0.8751, 0.7801], ["N", 0.2695, 0.1172, 0.8603], ["La", 0.8597, 0.3879, 0.9283], ["Si", 0.3406, 0.8878, 0.7321], ["O", 0.1625, 0.565, 0.8514], ["La", 0.7889, 0.277, 0.7008], ["Si", 0.3696, 0.9438, 0.7978], ["O", 0.0218, 0.7202, 0.9154], ["Si", 0.856, 0.4934, 0.637], ["Si", 0.007, 0.7055, 0.9498], ["La", 0.8966, 0.7491, 0.795], ["N", 0.436, 0.0612, 0.7189], ["O", 0.3903, 0.9062, 0.9115], ["O", 0.8615, 0.0132, 0.6702], ["Si", 0.169, 0.7062, 0.8379], ["N", 0.2129, 0.9815, 0.6185], ["O", 0.4173, 0.3215, 0.8225], ["O", 0.5313, 0.5155, 0.7104], ["N", 0.5583, 0.2069, 0.8513], ["Si", 0.8309, 0.0015, 0.6365], ["O", 0.8584, 0.6858, 0.7517], ["La", 0.4865, 0.7365, 0.7953], ["O", 0.6411, 0.8572, 0.8372], ["O", 0.2043, 0.3419, 0.9629], ["O", 0.5938, 0.2785, 0.6855], ["O", 0.4759, 0.7401, 0.8791], ["O", 0.3401, 0.0588, 0.6679], ["O", 0.4529, 0.4639, 0.6253], ["O", 0.5186, 0.3823, 0.8866], ["O", 0.6871, 0.9696, 0.9093], ["O", 0.9828, 0.1064, 0.7724], ["O", 0.0051, 0.6515, 0.827], ["O", 0.0687, 0.1805, 0.8515], ["Si", 0.1807, 0.1847, 0.9499], ["O", 0.3521, 0.4798, 0.6723], ["La", 0.2394, 0.6527, 0.9014], ["Si", 0.3273, 0.4897, 0.6387], ["N", 0.8652, 0.165, 0.626], ["O", 0.7989, 0.2233, 0.8051], ["O", 0.5095, 0.812, 0.6731], ["O", 0.8051, 0.1367, 0.8629], ["N", 0.3231, 0.9561, 0.7641], ["Si", 0.8323, 0.0065, 0.757], ["La", 0.6667, 0.5828, 0.6548], ["La", 0.161, 0.1029, 0.654], ["O", 0.0136, 0.9559, 0.8826], ["O", 0.9834, 0.3287, 0.6727], ["O", 0.0039, 0.9375, 0.829], ["O", 0.0319, 0.0615, 0.9614], ["N", 0.2994, 0.7881, 0.8139], ["N", 0.5976, 0.2248, 0.7668], ["La", 0.6407, 0.4547, 0.7532], ["O", 0.3525, 0.0658, 0.8122], ["N", 0.005, 0.5584, 0.9596], ["Si", 0.5157, 0.8188, 0.6388], ["O", 0.3833, 0.2387, 0.7501], ["Si", 0.4376, 0.1271, 0.7522], ["Si", 0.4066, 0.1789, 0.8376], ["Si", 0.6754, 0.1461, 0.782], ["N", 0.8671, 0.6451, 0.6265], ["N", 0.4851, 0.579, 0.8366], ["O", 0.7427, 0.0916, 0.7572], ["O", 0.6449, 0.3059, 0.9619]]}, "definitions": "The barrier for holes is the channel's valence edge less the insulator's, and that for electrons is the insulator's conduction edge less the channel's. By our own rule, the glass's valence edge passes over one filled level for every 20 anions, which in oxides usually puts it 0.2 to 0.7 eV under the highest, and with nitrogen can put it further. Its conduction edge passes over up to as many empty levels that are spread over fewer than ten atoms.", "run_times": ["r²SCAN and HSE06 on the channel's crystal (4 atoms): 11 s on 16 vCPUs (Intel Xeon).", "melt, quench and vibrations of the glass with PET-MAD, 6 runs (106 atoms): 1,313 to 2,566 s each on 4 vCPUs (AMD EPYC, Intel Xeon).", "r²SCAN relaxation of the glass in the DFT code, 6 runs (106 atoms): 269 to 445 s each on 16 vCPUs (AMD EPYC, Intel Xeon).", "levels of the glass in the DFT code, once with HSE06 and twice with dielectric-dependent PBE0, 6 runs (106 atoms): 243 to 500 s each on 16 vCPUs (AMD EPYC, Intel Xeon).", "melt and quench of the insulator on the channel with PET-MAD, 10 runs (287 atoms): 1,179 to 2,441 s each on 16 vCPUs (AMD EPYC).", "r²SCAN relaxation of the stack in the DFT code, 10 runs (377 atoms): 474 to 2,913 s each on 16 vCPUs (AMD EPYC, Intel Xeon)."]}